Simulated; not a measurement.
{"formula": "MgZrAuZn", "space_group": "F-43m", "property": "plasma frequency and Fermi velocity", "method": {"name": "r²SCAN", "program": "The DFT code and BoltzTraP2 26.3.1", "known_error": "In our tests on 28 metals, its plasma frequencies missed the measured ones by 13% in the median and were mostly too high, most of all in the magnets Fe and FeSn, at 1.7 and 2.6 times the measured."}, "notes": ["BoltzTraP2 interpolated the bands from 104 irreducible k-points. The sums over the Fermi surface are at 300 K, without spin–orbit coupling. The plasma frequency is Drude's, unscreened. All electrons are taken to have one mean free path λ, which isn't calculated. Correlations that make electrons heavier are left out."], "values": {"plasma_frequency_eV": 4.91, "rms_fermi_velocity_1e5_m_per_s": 6.66, "resistivity_times_mean_free_path_1e-16_ohm_m2": 13.8}, "structure": {"cell": {"a": 6.616}, "sites": [["Mg", "4a", 0, 0, 0], ["Zr", "4b", 0.5, 0.5, 0.5], ["Au", "4c", 0.25, 0.25, 0.25], ["Zn", "4d", 0.75, 0.75, 0.75]], "relaxed_in": "r²SCAN", "starting_structure": "a calculated one from the Alexandria database"}, "ground_state": {"method": "r²SCAN", "program": "dft", "energy_above_hull_meV_per_atom": 29, "magnetic_order": "none"}, "notes_on_the_results": {"notes": ["On their own k-mesh, these sums have 0.38 states per eV and atom at the Fermi level."]}, "run_times": {"this_property": ["r²SCAN single point with band energies, 3 runs (4 atoms, 9×9×9 k-mesh): from 7 s (bands at 45 k-points) to 15 s (bands at 320 k-points) on 4 vCPUs (AMD EPYC), summing to 30 s.", "BoltzTraP2, band interpolation and Boltzmann transport, 2 runs (4 atoms, 2 bands): 6 s (45 irreducible k-points) and 6 s (104 irreducible k-points) on 4 vCPUs (AMD EPYC).", "Together these used 2.8 vCPU-minutes."]}}